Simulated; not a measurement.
{"formula": "ZnRuO4", "space_group": "P2/c", "property": "a calculation that gave no result", "of": {"calculation": "magnetocrystalline anisotropy", "settings": {"functional": "r2SCAN", "self-consistent": false}}, "method": {"name": "magnetocrystalline anisotropy, for the crystal as relaxed in r²SCAN", "program": "dft"}, "notes": ["The remaining notes are on the crystal's structure and ground state.", "r²SCAN can choose the wrong magnetic order, or give one to a crystal that really has none."], "caution": "The crystal's structure or ground state is in some doubt; see the notes after the results.", "structure": {"cell": {"a": 4.575, "b": 5.546, "c": 5.027, "beta": 92.31}, "sites": [["Zn", "2e", 0, 0.1709, 0.25], ["Ru", "2f", 0.5, 0.6625, 0.25], ["O", "4g", 0.2374, 0.1314, 0.6033], ["O", "4g", 0.2838, 0.3869, 0.0706]], "relaxed_in": "r²SCAN", "starting_structure": "a calculated one from the Open Quantum Materials Database"}, "ground_state": {"method": "r²SCAN", "program": "dft", "energy_above_hull_meV_per_atom": 45, "magnetic_order": "antiferromagnetic"}, "notes_on_the_results": {"notes": ["The anisotropy is not settled, since second variation couldn't be solved, and self-consistent runs alone aren't made for an order of so low a symmetry. The finest k-mesh has 64 points, with a smearing of 0.05 eV.", "The remaining notes are on the crystal's structure and ground state.", "In its magnetic order, a distortion strains the crystal by up to 0.2% and shifts atoms by up to 0.01 Å, which is averaged out in the structure that is given.", "Without a U, the gap in r²SCAN of a compound with moments on an open d shell can be several times too narrow.", "The ground state leaves out spin–orbit coupling, which is strong on Ru, and can change or remove the moments, and with them the order and any gap."]}, "run_times": {"this_calculation": ["r²SCAN single point with force-theorem magnetic anisotropy, stopped by an error (24 atoms, 64 k-points, spin-polarised): 46 s on 16 vCPUs (AMD EPYC).", "r²SCAN single point (24 atoms, 64 k-points, spin-polarised): 34 s on 16 vCPUs (AMD EPYC).", "pymatgen, Ewald sums of magnetic dipoles: 1 s on 4 vCPUs (Intel Xeon).", "Together these used 21 vCPU-minutes."]}}